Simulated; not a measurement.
{"property": "adsorption energy", "adsorbate": "SiMe3Cl", "adsorbate_name": "chlorotrimethylsilane", "adsorbate_formula": "C3H9ClSi", "surface": "bare Ru(0001)", "series": ["Adsorption of trimethylsilyl compounds, Me3SiX, on bare Ru(0001), changing the group X", "Adsorption of the methylchlorosilanes on bare Ru(0001), changing the number of Cl", "Adsorption of SiMe3Cl on the close-packed faces of bare metals, changing the metal", "Adsorption of SiMe3Cl on the metals, nitrides and oxides that meet in selective deposition, changing the surface", "Adsorption of SiMe3Cl on Ru(0001), changing how the surface is ended"], "definition": "The energy of the slab with one adsorbate, less those of the relaxed clean slab and the free adsorbate, so that a negative one means binding. It has no zero-point, thermal or spin–orbit term.", "method": "Plane-wave PAW DFT, with a dipole correction and Gaussian smearing of 0.2 eV, extrapolated to none. r²SCAN+rVV10 relaxed the slabs at a cutoff of 570 eV with a shifted 2×2 mesh, and their energies are single points with a shifted 3×3 mesh. rev-vdW-DF2 and vdW-DF2 each relaxed the lowest structure and its references again, with no search of its own (so a looser form may be lower in it) and with the slab scaled to its own lattice, at 510 eV (570 for vdW-DF2). The free adsorbate is in a box, at Γ with 0.01 eV of smearing, relaxed from a conformer that the learned potential OrbMol chose. The DFT code's cutoffs are the middle of a smooth edge, and its single points have its search for lower electronic states. The slab's runs have no spin.", "slab": "The slab was cut from the bulk crystal, with 4 atomic layers. The lowest 2 are held at the bulk's places. Its cell has 64 Ru, and one adsorbate on one side, which is 0.99 per nm².", "search": "The learned potential PET-MAD with D3 and another learned potential proposed poses from 240 starts and 48 further moves. DFT took a few steps in 12 trials, and went on to relax 5. The search was for the whole molecule, and didn't look for its reactions, whose products may lie much lower. Starts were put in contact, so a barrier may lie between the gas and a structure here.", "known_errors": "Against 16 measured energies of NH₃ and small organic molecules on Cu, Ag, Au and Pt, r²SCAN+rVV10 failed our check. It missed them by 0.22 eV on average (31% of their mean), always binding too strongly, and changes between like cases by 0.22 eV (42%). The other methods' errors in the energies were 11% in rev-vdW-DF2, 34% in vdW-DF2 and 55% in RPBE (4 cases). None of those adsorbates had Cl or Si. Against the RPA on its own structures, on Cu, Ru, Mo and TiN, r²SCAN+rVV10 bound molecules more strongly by 0.42 eV on average (44%, in 38 cases), and atoms and radicals by 0.45 eV (12%, in 17). rev-vdW-DF2 did so by 21% and 13%. In 70 random cases, two searches that were at least as thorough as this one differed by over 0.05 eV in five (by up to 1.2 eV, or about 50%), and in a sixth only one of them found a minimum with the molecule whole. So a lower structure is missed in a few per cent or more. In 25 cases, 1.3 to 2 times the area moved the energy by 0.02 eV on average (1%), and 0.19 at most. On ten metallic faces two more held layers moved CO's and O's energies by 0.06 eV on average (2%), and by 0.13 at most.", "adsorption_energy_eV": {"r²SCAN+rVV10": -0.87, "rev-vdW-DF2": -0.7, "vdW-DF2": -0.49}, "agreement": "The 3 functionals agree on the sign. They span 0.38 eV, or 44% of r²SCAN+rVV10's value.", "lower_product_from_another_start": {"about": "So in r²SCAN+rVV10 the whole adsorbate is at best metastable. The barrier to this wasn't calculated and may be high, and other products may lie lower.", "binding": "It is split into C3H9Si (bonded to the surface's Ru) and Cl (bonded to the surface's Ru). Within the adsorbate 1 Si–Cl bond opened.", "energy_from_the_same_zero_eV": {"r²SCAN+rVV10": -2.24, "rev-vdW-DF2": -1.9, "vdW-DF2": -1.0}}, "log10_of_the_desorption_rate_per_s": {"about": "Only an estimate, which takes the binding energy for the barrier. Its prefactor of 1e16 per second is assumed, and could be off by two or three powers of ten. Each 0.1 eV of error in the energy is about another, and r²SCAN+rVV10 mostly binds too strongly, so the true rate is probably higher, and may lie outside the range. A reaction may come first.", "150 °C": {"r²SCAN+rVV10": 6, "range_over_the_functionals": [6, 10]}, "300 °C": {"r²SCAN+rVV10": 8, "range_over_the_functionals": [8, 12]}}, "in_r²SCAN+rVV10": {"geometry": {"about": "A bond here is a distance within 0.4 Å of the sum of two covalent radii, or 0.3 Å with H.", "binding": "Its Cl is bonded to 1 Ru of the surface.", "bonds_to_the_surface": {"adsorbate Cl (which had bonds to 1 Si) to surface Ru": {"ang": [2.54], "bond_index_ICOBI": [0.22]}}, "height_of_its_lowest_Cl_over_the_outermost_Ru_ang": 2.56, "its_most_changed_bonds_free_and_adsorbed_ang": {"Si–Cl": [[2.081, 2.143]], "Si–C": [[1.859, 1.849], [1.859, 1.85], [1.859, 1.857]]}, "largest_move_in_the_slab_but_for_H_ang": {"Ru": 0.05}, "shortest_distance_to_its_periodic_images_ang": 5.91}, "parts_of_the_energy_eV": {"straining_the_slab": 0.04, "straining_the_adsorbate": 0.06, "between_its_periodic_images_without_the_slab": 0.0, "joining_the_two_in_those_shapes": -0.97}, "rVV10's_term_within_the_whole_eV": -0.49, "bader_charges_e": {"net_on_the_adsorbate's_atoms": 0.01, "at_its_closest_bonds_before_and_after": {"adsorbate Cl (which had bonds to 1 Si)": [-0.81, -0.76], "surface Ru": [-0.06, 0.04]}}, "dipole_of_the_free_adsorbate_debye": 2.26, "work_function_clean_and_covered_eV": [5.15, 3.83], "d_band_centre_of_the_clean_site_from_the_fermi_level_eV": {"Ru": -1.59}, "other_relaxed_structures": [{"binding": "1 of its H is bonded to 1 Ru of the surface.", "closest_bonds": ["adsorbate H (which had bonds to 1 C) to surface Ru, 2.04 Å"], "energy_from_the_same_zero_eV": -0.55}], "structure": {"about": "In Å, from the slab's nearest atom, with z along the outward normal.", "cell_ang": [[10.788, 0.0, 0.0], [-5.394, 9.343, 0.0], [0.0, 0.0, 27.0]], "adsorbate": ["Si -1.15 -0.67 3.83", "C -1.22 -2.49 3.50", "H -1.85 -2.98 4.24", "H -1.65 -2.71 2.51", "H -0.22 -2.94 3.54", "C -2.75 0.20 3.50", "H -3.50 -0.09 4.25", "H -2.64 1.29 3.54", "H -3.17 -0.06 2.52", "C -0.45 -0.27 5.50", "H -0.35 0.81 5.64", "H -1.11 -0.65 6.28", "H 0.53 -0.73 5.63", "Cl 0.32 0.17 2.52"], "nearest_atoms_of_the_slab": ["Ru 0.00 0.00 0.00", "Ru -1.36 -2.35 -0.05", "Ru -2.71 0.00 -0.05", "Ru -2.70 -4.67 -0.05", "Ru -5.39 0.00 -0.05", "Ru -4.04 -2.33 -0.05", "Ru 2.73 0.01 -0.06", "Ru 1.37 2.36 -0.06", "Ru -4.04 2.34 -0.05", "Ru 0.01 -4.67 -0.05", "Ru 1.36 -2.36 -0.06", "Ru -1.36 2.36 -0.06"]}}, "as_the_other_functionals_relaxed_it": {"rev-vdW-DF2": {"lattice_longer_by_percent": 0.5, "bond_from_its_Cl_to_Ru_ang": 2.55}, "vdW-DF2": {"lattice_longer_by_percent": 3.6, "bond_from_its_Cl_to_Ru_ang": 2.86}}, "orbital_levels_from_the_vacuum_eV": {"about": "An empty level within 1.2 eV of the vacuum is left out.", "r²SCAN+rVV10": {"free_adsorbate": {"highest_filled": -7.3}}}, "runs_below": "They are those on the slab with its adsorbate, and any that ran out of memory. The references' had like inputs, and are left out with their warnings. The first steps were stopped after six on purpose, which the DFT code can call a failure.", "run_times": ["relaxations with a learned potential, and not DFT (78 atoms): 23 s on one shared H100.", "search for poses with the learned potential PET-MAD-S 1.6.0 and D3 (78 atoms): 750 s on 16 vCPUs (AMD EPYC).", "r²SCAN+rVV10 first steps from several poses in the DFT code, 4 runs (78 atoms): 329 to 656 s each on 8 vCPUs (AMD EPYC).", "r²SCAN+rVV10 relaxation, 4 runs (78 atoms): 68 to 705 s each on 8 vCPUs (AMD EPYC, Intel Xeon).", "r²SCAN+rVV10 single point, 3 runs (78 atoms): 284 to 496 s each on 8 vCPUs (AMD EPYC).", "rev-vdW-DF2 relaxation, 2 runs (78 atoms): 139 to 258 s each on 8 vCPUs (AMD EPYC).", "rev-vdW-DF2 single point, 2 runs (78 atoms): 82 to 127 s each on 8 vCPUs (AMD EPYC).", "vdW-DF2 relaxation, 2 runs (78 atoms): 419 to 455 s each on 8 vCPUs (AMD EPYC).", "vdW-DF2 single point, 2 runs (78 atoms): 91 to 112 s each on 8 vCPUs (AMD EPYC)."]}